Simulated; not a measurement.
{"formula": "Ca4PrO(BO3)3", "space_group": "Cm", "property": "surface energy and band edges", "of": {"face": "(1 1 1)", "terminations": ["2 O, with Ca at 0.71 Å beneath it as cut", "O, with O at 0.11 Å and OB at 0.30 Å beneath it as cut"]}, "method": {"name": "r²SCAN on a slab", "program": "our DFT code"}, "notes": ["The cut breaks 12.9 Ca–O (2.34 to 2.95 Å), 2.6 Pr–O (2.32 to 2.52 Å) and 1.3 B–O (1.37 Å) bonds per nm², for the two new faces together.", "The slab's two sides differ, so its energy and stress are their means, and any pair of numbers is in the order of the terminations.", "The slab is bare and stoichiometric. A learned potential (PET-OMat) chose its cut.", "The remaining notes are on the crystal's structure and ground state.", "Pr is calculated as trivalent, with its 4f electrons held in the core, so their moment and levels are left out. Its PAW file is pslibrary's, regenerated with an added f projector that was set by agreement with VASP.", "Pr's filled 4f level can really lie above the anions' bands, and narrow the gap greatly.", "The gap in r²SCAN is usually too narrow, unless a real 4f level lies inside it."], "caution": "Some of these results are doubtful; see the notes after them.", "values": {"mean_surface_energy_J_per_m2": null, "ionisation_energy_eV": null, "electron_affinity_eV": null}, "structure": {"cell": {"a": 8.139, "b": 16.001, "c": 3.617, "beta": 101.4}, "sites": [["Ca", "4b", 0, 0.1139, 0], ["Ca", "4b", 0.1275, 0.3184, 0.336], ["Pr", "2a", 0.3548, 0, 0.6662], ["B", "2a", 0.7399, 0, 0.3753], ["B", "4b", 0.3122, 0.1953, 0.7572], ["O", "2a", 0.1744, 0, 0.0841], ["O", "2a", 0.5671, 0, 0.277], ["O", "4b", 0.1587, 0.8308, 0.5583], ["O", "4b", 0.325, 0.4251, 0.4242], ["O", "4b", 0.3237, 0.27, 0.9473], ["O", "4b", 0.4537, 0.1467, 0.7606]], "relaxed_in": "r²SCAN", "starting_structure": "a measured one from the Crystallography Open Database", "slab": {"atoms": 108, "thickness_A": 17.8, "surface_cell": {"a": 8.98, "b": 9.54, "gamma": 65.1}}}, "ground_state": {"method": "r²SCAN", "program": "our DFT code", "energy_above_hull_meV_per_atom": 0, "magnetic_order_without_4f_moments": "none"}, "notes_on_the_results": {"notes": ["As cut, the slab has an electric field inside, from a polar cut or from charge that passes between its sides, and it wasn't relaxed. Another termination of this face needn't have one. Such a field tilts a slab's levels, and makes its energy depend on its thickness. So its figures are unreliable, and none is given as a value."], "on_the_method": {"known_error": "None applies, since it gives no value."}}, "run_times": {"this_property": ["The learned potential PET-OMat, first guess at the structure, which DFT may not use (18 atoms): 10 s on 4 vCPUs (AMD EPYC).", "The learned potential PET-OMat, screening and relaxations of candidate slabs, 6 runs (at most 128 atoms): from 1.9 min (1 face) to 12 min (13 faces) on 16 vCPUs (AMD EPYC), summing to 32 min.", "Our DFT code, r²SCAN single point, 20 runs: from 31 s (18 atoms, 931 k-points) to 8.0 min (108 atoms, 42 k-points, cell with vacuum) on 16 vCPUs (AMD EPYC), summing to 47 min.", "Our DFT code, r²SCAN single point, 6 runs (18 atoms): from 20 s (63 k-points) to 56 s (72 k-points) on 4 vCPUs (Intel Xeon), summing to 4.1 min.", "Our DFT code, r²SCAN single point with band energies, 2 runs (18 atoms, bands at 1 k-point): 13 s (24 k-points) and 18 s (45 k-points) on 4 vCPUs (Intel Xeon).", "Our DFT code, HSE06 single point with band energies (18 atoms, 24 k-points, bands at 1 k-point): 54 s on 16 vCPUs (AMD EPYC).", "Together these used 22 vCPU-hours.", "These runs were for 8 cuts of its faces together."]}}